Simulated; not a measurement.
{"formula": "Ca2SiSe4", "space_group": "Ama2", "property": "band gap", "method": {"name": "HSE06, without phonons or spin–orbit coupling, but for the values that name the coupling", "program": "dft", "known_error": "In our tests on 150 semiconductors to which it gave 1 to 4 eV, HSE06 missed the measured gap by 0.3 eV on average, and was up to about 1 eV too narrow in ionic ones."}, "notes": ["Coordinates of k are in the reciprocal axes of the conventional cell."], "caution": "The crystal's structure or ground state is in some doubt; see the notes after the results.", "structure": {"cell": {"a": 9.858, "b": 10.199, "c": 7.123}, "sites": [["Ca", "4a", 0, 0, 0], ["Ca", "4b", 0.25, 0.1943, 0.4416], ["Si", "4b", 0.25, 0.2704, 0.958], ["Se", "4b", 0.25, 0.0742, 0.802], ["Se", "4b", 0.25, 0.4324, 0.7368], ["Se", "8c", 0.0618, 0.2766, 0.1411]], "relaxed_in": "r²SCAN+rVV10", "starting_structure": "a calculated one from the Alexandria database"}, "values": {"band_gap_eV": 3.23, "gap_type": "direct", "valence_top_at": "zone-boundary point k = (0, 1, 0)", "conduction_bottom_at": "zone-boundary point k = (0, 1, 0)", "least_direct_gap_eV": 3.23, "band_gap_with_spin_orbit_eV": 3.2}, "ground_state": {"method": "r²SCAN+rVV10", "program": "dft", "energy_above_hull_meV_per_atom": 26, "band_gap_eV": 2.71, "magnetic_order": "none"}, "notes_on_the_results": {"notes": ["The gap with spin–orbit coupling is HSE06's, less the 0.03 eV that the coupling takes from the gap in r²SCAN on this structure.", "The remaining notes are on the crystal's structure and ground state.", "Another structure of this formula, one from the Materials Project in space group Pnma, lies 17 meV per atom below the crystal."]}, "run_times": {"this_property": ["HSE06 single point with band energies (14 atoms, 32 k-points, bands at 2 k-points): 26 s on 16 vCPUs (AMD EPYC).", "r²SCAN single point, 2 runs (14 atoms): 12 s (32 k-points) and 24 s (108 k-points) on 4 vCPUs (AMD EPYC).", "r²SCAN single point with band energies (14 atoms, 32 k-points, bands at 54 k-points): 15 s on 16 vCPUs (AMD EPYC).", "r²SCAN single point with band energies (14 atoms, 32 k-points, bands at 4 k-points): 14 s on 4 vCPUs (AMD EPYC).", "r²SCAN+SOC single point with band energies (14 atoms, 32 k-points, with a search for the band edges over many further k-points): 80 s on 16 vCPUs (AMD EPYC).", "Together these used 36 vCPU-minutes.", "Of these, the runs added for a study of the band edges with spin–orbit coupling (methods run: r²SCAN, r²SCAN+SOC) used 29 vCPU-minutes.", "A calculation may also rest on runs that weren't added for it."]}}